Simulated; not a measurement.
{"formula": "C20H14CdN16S2", "space_group": "P-1", "property": "Bader charges", "method": {"name": "r²SCAN+rVV10, with Bader's analysis of the density", "program": "our DFT code", "known_error": "In our tests on over 100 crystals, our DFT code's and VASP's mean charges of an element differed by 0.01 e in the median, and by about 0.3 e at most, in perchlorates, where our DFT code's match a calculation with all the electrons."}, "notes": ["Sites are numbered by element in the order of the structure's list, and are given only where an element's atoms differ by 0.05 e or more.", "A Bader charge is not an oxidation state: in a salt it's usually smaller, and in an alloy it also counts how the atoms share the space.", "Our own script averages the atoms' charges, and gives any maximum of the density on a bond between two like atoms of a non-metal or metalloid to those atoms.", "The remaining notes are on the crystal's structure and ground state.", "The gap in r²SCAN+rVV10 is typically 20 to 30% too narrow, by our tests."], "structure": {"cell": {"a": 7.486, "b": 8.947, "c": 9.876, "alpha": 70.99, "beta": 89.02, "gamma": 66.62}, "sites": [["Cd", "1a", 0, 0, 0], ["C", "2i", 0.0534, 0.6865, 0.8547], ["C", "2i", 0.1886, 0.5929, 0.4319], ["C", "2i", 0.2499, 0.924, 0.5627], ["C", "2i", 0.2804, 1.0099, 0.4255], ["C", "2i", 0.3179, 0.6143, 0.2319], ["C", "2i", 0.3438, 0.0888, 0.8211], ["C", "2i", 0.3735, 0.7511, 0.6357], ["C", "2i", 0.4208, 0.1637, 0.1454], ["C", "2i", 0.4363, 0.9151, 0.3668], ["C", "2i", 0.4768, 0.3285, 0.4354], ["N", "2i", 0.0412, 0.8066, 0.8849], ["N", "2i", 0.0834, 0.7475, 0.3402], ["N", "2i", 0.1654, 0.7603, 0.2134], ["N", "2i", 0.3155, 0.9762, 0.9318], ["N", "2i", 0.3395, 0.5033, 0.3694], ["N", "2i", 0.4456, 0.2508, 0.5669], ["N", "2i", 0.4653, 0.8145, 0.9534], ["N", "2i", 0.5089, 0.0076, 0.7671], ["H", "2i", 0.1319, 0.9934, 0.6141], ["H", "2i", 0.1655, 0.5414, 0.5426], ["H", "2i", 0.1881, 0.1458, 0.369], ["H", "2i", 0.2538, 0.2257, 0.7764], ["H", "2i", 0.2898, 0.2656, 0.1577], ["H", "2i", 0.3529, 0.6835, 0.7431], ["H", "2i", 0.4126, 0.5891, 0.1508], ["S", "2i", 0.0597, 0.5281, 0.8058]], "relaxed_in": "r²SCAN+rVV10", "starting_structure": "a measured one from the Crystallography Open Database"}, "values": {"mean_charges_e": {"Cd": 1.37, "C": 0.67, "N": -1.08, "H": 0.16, "S": 0.14}, "charges_of_unlike_sites_e": {"C1": 0.51, "C2": 1.05, "C3": -0.01, "C4": 0.02, "C5": 1.07, "C6": 1.1, "C7": 0.01, "C8": 1.05, "C9": 0.98, "C10": 0.96, "N1": -1.42, "N2": -0.76, "N3": -0.81, "N4": -0.83, "N5": -1.38, "N6": -1.31, "N7": -0.76, "N8": -1.37, "H1": 0.14, "H2": 0.18, "H3": 0.11, "H4": 0.18, "H5": 0.17, "H6": 0.11, "H7": 0.19}, "mean_basin_volumes_Å3": {"Cd": 15.0, "C": 9.0, "N": 14.3, "H": 5.4, "S": 31.6}}, "ground_state": {"method": "r²SCAN+rVV10", "program": "our DFT code", "energy_above_hull_meV_per_atom": 261, "magnetic_order": "none"}, "notes_on_the_results": {"notes": ["The remaining notes are on the crystal's structure and ground state.", "Its volume ends 5% smaller than in the measured structure from which it began. The calculation leaves out thermal and zero-point expansion."]}, "run_times": {"this_property": ["Our DFT code, r²SCAN+rVV10 single point with Bader charges (53 atoms, 72 k-points): 38 s on 16 vCPUs (AMD EPYC)."]}}